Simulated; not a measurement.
{"title": "The residual resistivity of WC (WC type) with Ru on sites of W, 11.8 for each 100 of all its sites, which is 24% of its W sites", "composition, at.%": {"W": 38.2, "C": 50.0, "Ru": 11.8}, "the perfect crystal": "WC (WC type), P-6m2 (187)", "series": ["The residual resistivity of WC (WC type) with Ru on sites of W", "The residual resistivity of WC (WC type) with defects, about 12 for each 100 of all the crystal's sites", "The residual resistivity of carbides with Ru on sites of the other element, about 12 for each 100 of all the crystal's sites"], "method": "The Kubo–Greenwood formula, summed by our own script on the levels and velocities of plane-wave PAW DFT in VASP 6.6.1, in r²SCAN, PBEsol and LDA, all on structures that PBEsol relaxed at 520 eV on 2×2×2 k-points. Each method has one self-consistent run on each cell, on 8 other inequivalent k-points, at 400 eV, with a Gaussian smearing of 0.1 eV and the PBE PAW datasets C, Ru and W. The runs have no spin, and no moments were tried. A periodic cell conducts perfectly by itself, so each one's conductivity, as a mean over directions, was summed with an added scattering rate η of 0.1 to 0.5 eV (a Lorentzian's half width), and fitted to 1/(ρ + aη) + cη. The result is the cells' mean ρ, and the extrapolation is our own. The atoms are at rest, so it leaves out phonons, as well as grain boundaries, surfaces, spin–orbit coupling and localisation beyond the cell.", "structures found by": "Three supercells of different shapes each had 102 W and 102 C sites. In each, 24 random W atoms were replaced by Ru. Each cell was shaken and relaxed on the learned potential PET-MAD, and PBEsol then relaxed its atoms and its cell. The disorder is frozen in, and wasn't annealed. We didn't calculate whether the crystal would hold so much, or would hold it in this form, so a real film may instead have other defects, clusters or a second phase.", "our tests": "We compared about 680 of our results with about 3 defects for each 100 sites, in PBEsol, with the dilute limit by another method and program, which they needn't match exactly. In hosts with ample carriers, about 530 defects with no spin gave a median of 0.99 times that limit, with four fifths between 0.78 and 1.22 times, and all between 0.3 and 2.5. Another 70 weak scatterers, whose limit is under 5 µΩ·cm, gave 0.8 to 2.3 times, and 34 that were run with spin 0.2 to 1.9. In semimetals and other hosts with few carriers, 46 gave 0.1 to 3.3 times. That leaves out the cases that we call unresolved and ten whose guests lay in another place, and no larger amount was compared. The functionals share these errors, so their spread is no bound on them.", "lab check": "This method narrowly passed its lab check on crystals. r²SCAN (or PBEsol, for three with moments) was off by a factor of 1.32 on average, where our limit for passing is 1.35, against the measured residual resistivities of 21 crystals with 2 to 26% of vacancies or solutes. It gave 0.6 to 1.3 times the measured value, but 3.5 times for one nitride whose perfect crystal is unstable. It put in the right order all ten pairs that differ only in amount, and whose measured values differ by over 20%. None had interstitials or exchanged atoms, and none was of NiAl, TiN, Ru, Mo, Rh or Ir.", "results": {"r²SCAN": {"the residual resistivity, in µΩ·cm": 177, "the same from each cell alone, µΩ·cm": [143, 196, 192], "the same from η of 0.2 to 0.6 eV, µΩ·cm": 178, "the same for the perfect crystal, which should give zero, µΩ·cm": 1.4, "states at the Fermi level, per eV and atom": 0.26, "the perfect crystal's states there": 0.12}, "PBEsol": {"the residual resistivity, in µΩ·cm": 167, "the same from each cell alone, µΩ·cm": [137, 185, 180], "the same from η of 0.2 to 0.6 eV, µΩ·cm": 168, "the same for the perfect crystal, which should give zero, µΩ·cm": 1.1, "states at the Fermi level, per eV and atom": 0.27, "the perfect crystal's states there": 0.15}, "LDA": {"the residual resistivity, in µΩ·cm": 166, "the same from each cell alone, µΩ·cm": [136, 184, 179], "the same from η of 0.2 to 0.6 eV, µΩ·cm": 167, "the same for the perfect crystal, which should give zero, µΩ·cm": 0.9, "states at the Fermi level, per eV and atom": 0.27, "the perfect crystal's states there": 0.16}}, "the methods' range, as % of their mean": 6, "the resistivity over the number of defects for each 100 of all the sites, µΩ·cm": {"r²SCAN": 15, "PBEsol": 14, "LDA": 14}, "each element's rough share of the states at the Fermi level within the atoms' spheres, in r²SCAN, %": {"W": 54, "C": 8, "Ru": 38}, "the relaxed cells, in PBEsol": {"density, g/cm³": 14.5, "the perfect crystal's density, g/cm³": 15.8, "swelling over the perfect crystal with as many sites, % by volume (unsure by 0.5 points or more)": -1.6, "the largest principal strain of any cell against the perfect crystal, at equal volumes, % (unsure by up to 2 points)": 0.3, "rms move of the atoms from their sites, Å": 0.02, "shortest and typical distance from an atom of the first element to the nearest of the second, Å": {"Ru–Ru": [2.76, 2.83], "Ru–W": [2.78, 2.8], "Ru–C": [2.13, 2.16], "W–W": [2.79, 2.81], "W–C": [2.13, 2.16], "C–C": [2.76, 2.8]}}, "the first cell": {"vectors, Å": [[8.66, -0.001, -8.407], [5.774, 9.996, 5.607], [7.218, -7.496, 8.408]], "atoms, Å": [["C", 15.87, -5.82, 1.4], ["C", 14.44, -3.33, -1.39], ["C", 4.32, -0.82, 4.2], ["C", 10.1, -5.82, 7.01], ["C", 2.89, 1.67, 1.4], ["C", 11.56, 1.65, -4.19], ["C", 8.66, -3.33, 4.22], ["C", 8.66, -3.31, 7.02], ["C", 17.31, -3.33, 1.4], ["C", 7.22, -0.81, 1.38], ["C", 7.22, -0.82, 4.22], ["C", 7.19, -0.85, 7.01], ["C", 12.98, -5.84, 4.21], ["C", 5.76, 1.66, -1.4], ["C", 5.74, 1.66, 1.41], ["C", 5.77, 1.67, 4.2], ["C", 14.45, 1.66, -1.39], ["C", 4.35, 4.17, 1.39], ["C", 4.34, 4.16, 4.2], ["C", 18.75, -0.81, 4.19], ["C", 11.53, -3.33, 1.42], ["C", 11.53, -3.33, 4.22], ["C", 11.56, -3.31, 7.01], ["C", 10.09, -0.83, -1.39], ["C", 10.09, -0.83, 1.41], ["C", 10.12, -0.82, 4.21], ["C", 10.1, -0.83, 7.02], ["C", 10.09, -0.82, 9.8], ["C", 8.66, 1.68, -4.2], ["C", 8.65, 1.68, -1.4], ["C", 8.66, 1.66, 1.41], ["C", 8.67, 1.67, 4.19], ["C", 8.66, 1.68, 7.01], ["C", 17.32, 1.68, 1.39], ["C", 7.2, 4.15, -1.4], ["C", 7.2, 4.15, 1.4], ["C", 7.2, 4.15, 4.2], ["C", 7.23, 4.17, 6.99], ["C", 12.98, -0.84, 9.81], ["C", 5.78, 6.67, 4.19], ["C", 14.44, 6.67, -1.41], ["C", 14.43, -3.33, 1.41], ["C", 14.42, -3.35, 4.19], ["C", 13.0, -0.83, -1.38], ["C", 13.0, -0.83, 1.39], ["C", 12.99, -0.84, 4.2], ["C", 12.97, -0.84, 7.01], ["C", 11.54, 1.66, -1.41], ["C", 11.55, 1.66, 1.41], ["C", 11.55, 1.66, 4.18], ["C", 11.56, 1.67, 7.02], ["C", 11.56, 1.67, 9.8], ["C", 20.21, 1.66, 4.19], ["C", 10.12, 4.15, -4.23], ["C", 10.13, 4.14, -1.39], ["C", 10.12, 4.17, 1.39], ["C", 10.11, 4.16, 4.2], ["C", 10.1, 4.15, 6.99], ["C", 10.12, 4.16, 9.8], ["C", 15.84, -0.86, 7.01], ["C", 8.65, 6.66, 1.39], ["C", 8.65, 6.67, 4.19], ["C", 8.66, 6.66, 6.99], ["C", 11.55, -3.33, -4.21], ["C", 7.21, 9.16, 4.19], ["C", 1.42, -0.84, 1.4], ["C", 15.87, -0.85, 1.42], ["C", 15.87, -0.85, 4.19], ["C", 14.43, 1.68, 1.4], ["C", 14.43, 1.72, 4.21], ["C", 14.46, 1.69, 7.02], ["C", 14.46, 1.68, 9.81], ["C", 12.98, 4.19, -1.4], ["C", 12.99, 4.16, 1.4], ["C", 13.03, 4.13, 4.2], ["C", 13.02, 4.14, 7.02], ["C", 12.98, 4.15, 9.8], ["C", 7.2, -5.83, 7.01], ["C", 11.53, 6.65, -1.39], ["C", 11.53, 6.68, 1.4], ["C", 11.54, 6.66, 4.21], ["C", 5.77, -3.34, 1.39], ["C", 5.77, -3.33, 4.2], ["C", 10.11, 9.14, 1.42], ["C", 4.32, -0.83, -1.41], ["C", 4.33, -0.84, 1.4], ["C", 17.32, 1.65, 4.2], ["C", 17.34, 1.64, 7.02], ["C", 15.88, 4.16, 1.41], ["C", 15.89, 4.16, 4.21], ["C", 15.88, 4.19, 7.02], ["C", 10.11, -5.82, 4.2], ["C", 14.44, 6.67, 1.4], ["C", 8.66, -3.32, -1.39], ["C", 8.67, -3.34, 1.41], ["C", 12.99, 9.16, -1.39], ["C", 7.22, -0.83, -4.21], ["C", 7.22, -0.84, -1.38], ["C", 18.78, 4.17, 4.2], ["C", 12.98, -5.85, 1.42], ["C", 11.54, -3.33, -1.4], ["C", 10.11, -0.82, -4.2], ["Ru", 2.88, 0.0, 0.0], ["Ru", 8.67, -4.99, 5.61], ["Ru", 7.23, -2.52, 2.82], ["Ru", 18.76, -2.49, 2.8], ["Ru", 8.65, 0.02, 8.41], ["Ru", 7.2, 2.52, 0.0], ["Ru", 14.41, -5.01, 2.81], ["Ru", 12.99, -2.5, -2.8], ["Ru", 12.98, -2.52, 2.82], ["Ru", 11.55, -0.01, 0.0], ["Ru", 11.56, -0.01, 8.4], ["Ru", 10.13, 2.5, -5.6], ["Ru", 10.08, 2.51, -0.01], ["Ru", 8.66, 5.0, -2.77], ["Ru", 8.67, 4.95, 0.0], ["Ru", 8.65, 4.99, 2.77], ["Ru", 14.46, 0.0, 2.83], ["Ru", 14.42, 0.01, 5.62], ["Ru", 14.44, -0.01, 8.38], ["Ru", 13.03, 2.52, 0.0], ["Ru", 11.57, 5.0, 2.82], ["Ru", 11.55, 4.98, 5.6], ["Ru", 10.09, 7.52, 5.6], ["Ru", 15.9, 2.52, 8.41], ["W", 5.77, 9.99, 5.6], ["W", 5.78, -4.99, 5.61], ["W", 4.35, -2.5, 2.79], ["W", 10.11, -7.48, 5.61], ["W", 2.89, 0.01, 2.79], ["W", 8.67, -4.99, 2.82], ["W", 8.68, -5.0, 8.43], ["W", 7.2, -2.51, 0.02], ["W", 7.22, -2.5, 5.61], ["W", 11.53, 9.99, 0.01], ["W", 5.78, 0.0, -2.79], ["W", 5.76, 0.01, 0.0], ["W", 5.78, 0.0, 2.8], ["W", 5.77, 0.0, 5.61], ["W", 4.33, 2.51, 0.0], ["W", 4.31, 2.51, 2.8], ["W", 11.56, -5.0, 0.01], ["W", 11.55, -4.99, 2.81], ["W", 11.55, -5.0, 5.61], ["W", 10.12, -2.5, -2.8], ["W", 10.1, -2.48, 0.01], ["W", 10.1, -2.51, 2.81], ["W", 10.1, -2.48, 5.61], ["W", 10.11, -2.47, 8.43], ["W", 8.66, 0.03, -5.6], ["W", 8.66, 0.01, -2.8], ["W", 8.66, 0.02, 0.0], ["W", 8.66, 0.0, 2.8], ["W", 8.66, 0.0, 5.61], ["W", 7.21, 2.52, -2.8], ["W", 7.21, 2.51, 2.79], ["W", 7.22, 2.5, 5.6], ["W", 5.81, 5.02, 0.0], ["W", 5.78, 4.98, 2.8], ["W", 5.78, 5.0, 5.6], ["W", 14.43, -4.99, 0.02], ["W", 12.99, -2.48, 0.02], ["W", 13.01, -2.48, 5.6], ["W", 11.55, 0.0, -2.78], ["W", 11.58, -0.01, 2.78], ["W", 11.56, -0.01, 5.61], ["W", 11.53, -0.01, 11.19], ["W", 10.1, 2.52, -2.79], ["W", 10.11, 2.51, 2.77], ["W", 10.11, 2.51, 5.59], ["W", 10.12, 2.48, 8.4], ["W", 8.69, 5.01, 5.58], ["W", 8.68, 5.0, 8.4], ["W", 7.23, 7.5, 2.77], ["W", 7.23, 7.5, 5.59], ["W", 15.87, -2.5, 0.02], ["W", 15.86, -2.52, 2.84], ["W", 14.43, 0.0, 0.02], ["W", 12.98, 2.5, -2.79], ["W", 13.0, 2.51, 2.78], ["W", 13.01, 2.5, 5.6], ["W", 13.01, 2.47, 8.41], ["W", 13.0, 2.51, 11.21], ["W", 11.54, 4.99, -2.81], ["W", 11.54, 4.98, 0.02], ["W", 11.55, 5.01, 8.4], ["W", 10.07, 7.48, 0.0], ["W", 10.1, 7.47, 2.81], ["W", 17.31, -0.01, 2.79], ["W", 17.3, -0.01, 5.61], ["W", 15.88, 2.5, 0.0], ["W", 15.87, 2.49, 2.8], ["W", 15.87, 2.49, 5.62], ["W", 14.42, 5.0, 0.0], ["W", 14.43, 4.99, 2.81], ["W", 14.43, 4.99, 5.61], ["W", 12.99, 7.49, -2.81], ["W", 12.99, 7.49, 0.0], ["W", 12.98, 7.49, 2.81], ["W", 18.77, 2.5, 2.8], ["W", 18.76, 2.49, 5.61], ["W", 17.33, 5.01, 2.8], ["W", 15.89, 7.51, 0.0]]}, "run_times": ["relaxations with the learned potential PET-MAD, and not DFT, 4 runs (204 atoms): 20 to 25 s each on 4 vCPUs (Intel Xeon).", "PBEsol relaxation, in VASP, 4 runs (204 atoms): 679 to 2,973 s each on 32 vCPUs (AMD EPYC).", "r²SCAN single point with optical matrix elements, in VASP, 6 runs (204 atoms): 1,204 to 1,940 s each on 32 vCPUs (AMD EPYC, Intel Xeon).", "PBEsol single point with optical matrix elements, in VASP, 6 runs (204 atoms): 882 to 1,869 s each on 32 vCPUs (AMD EPYC).", "LDA single point with optical matrix elements, in VASP, 6 runs (204 atoms): 912 to 1,686 s each on 32 vCPUs (AMD EPYC, Intel Xeon)."]}